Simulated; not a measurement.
{"formula": "SrV2O6", "space_group": "C2/m", "property": "point defect", "of": {"defect": "interstitial O"}, "method": {"name": "DD-RSH-CAM supercell at one k-point, with the atoms held where r²SCAN left them after a search in PBEsol, and corrected for its size", "program": "VASP 6.6.1, with our DFT code for the band gap and the permittivities, and pydefect 0.10.1 for the correction"}, "notes": ["Charges from +4 to −2 were calculated, in a supercell of 72 atoms whose images lie 9.8 Å apart. There, at one mean-value k-point, away from Γ, VASP relaxed 25 defect structures with PBEsol, and then, with r²SCAN, the best at each charge that the defect held. A relaxation stops, often at its first step in the second functional, once it is predicted to gain under 4 meV more in the first or 8 meV in the second, and that gain is counted. One that runs out of steps may have up to 50 meV left. The size correction (after Kumagai and Oba) uses a static permittivity of 9 to 32 by axis.", "Each charge's spin was chosen at a k-point that splits degenerate levels, and in PBEsol unless another came close there, so a higher one may be the true one. Only its likeliest places were calculated, so a lower one may have been missed. Only the nearest neighbours are listed, so longer bonds may be left out.", "The remaining notes are on the crystal's structure and ground state.", "In our tests on thirteen oxides of pentavalent V, the gap in r²SCAN was from 13% narrower than the measured one to 30% wider, and more often wider."], "caution": "Some of these results are doubtful; see the notes after them.", "structure": {"cell": {"a": 9.298, "b": 3.635, "c": 7.397, "beta": 109.35}, "sites": [["Sr", "2a", 0, 0, 0], ["V", "4i", 0.1858, 0, 0.6307], ["O", "4i", 0.0244, 0, 0.6794], ["O", "4i", 0.3019, 0, 0.4355], ["O", "4i", 0.3184, 0, 0.8488]], "relaxed_in": "r²SCAN", "starting_structure": "a calculated one from the Alexandria database"}, "values": {"host_band_gap_eV": 5.3, "stable_charges": null, "transition_levels": [{"charges": "+3/+2", "above_valence_band_eV": null, "below_conduction_band_eV": null}, {"charges": "+2/+1", "above_valence_band_eV": null, "below_conduction_band_eV": null}, {"charges": "+1/0", "above_valence_band_eV": 2.52, "below_conduction_band_eV": 2.78}, {"charges": "0/-2", "above_valence_band_eV": 3.67, "below_conduction_band_eV": 1.63}]}, "ground_state": {"method": "r²SCAN", "program": "our DFT code", "energy_above_hull_meV_per_atom": 33, "magnetic_order": "none"}, "notes_on_the_results": {"notes": ["The perfect crystal gains by a distortion that a defect or a carrier set off in another calculation, so it is probably unstable at 0 K, and these numbers are for the undistorted form.", "VASP then ran DD-RSH-CAM on seven of the defect's structures and on the perfect cell, with the atoms held. Those are the states that were stable in r²SCAN or might become so, and the hybrid hasn't tested any other charge. The valence-band top is the perfect cell's highest level, moved by r²SCAN's step from its k-point to the true top, and the gap of 5.3 eV is DD-RSH-CAM's by our DFT code. DD-RSH-CAM's share of exact exchange falls from 100% at short range to 22% at long range, which is the inverse of the crystal's electronic permittivity, and is half way between at 0.3 Å. Where a band edge is made of d levels whose shell isn't full, DD-RSH-CAM's gap can be far too wide: by 1 to 3 eV in the monoxides from MnO to NiO (Liu et al., 2020, J. Phys.: Condens. Matter 32, 015502). In our tests it is 0.7 eV too wide in TiO₂, whose shell is empty, and in LiCoO₂, whose cobalt has no moment, it is 6.5 eV where HSE06 gives 4.2.", "The study in r²SCAN has these doubts. The closed shell at a charge of +2 came out unstable beside a stable open one, from whose structure it wasn't started. So a lower form or spin of it may have been missed, and its energy and levels aren't settled. The hybrid ran only on its structures, so a level beside a charge of +2 isn't settled here either.", "As the Fermi level rises through the gap, the defect's charge seems to go from +3 to +2, then +1, then 0, then −2. (+3/+2) isn't settled, and came out 1.76 eV above the valence-band top and 3.54 eV below the conduction-band bottom. (+2/+1) isn't settled, and came out 1.82 eV above the valence-band top and 3.48 eV below the conduction-band bottom. (+1/0) lies 2.52 eV above the valence-band top and 2.78 eV below the conduction-band bottom. (0/−2) lies 3.67 eV above the valence-band top and 1.63 eV below the conduction-band bottom. It takes more than one electron at once (negative U), and there the charge −1 lies 0.61 eV higher.", "Counting from the valence-band top, the study from r²SCAN's energies, in HSE06's gap of 4.0 eV, has (+3/+1) at 0.92 eV; (+1/0) at 1.54 eV; (0/−2) at 2.81 eV. That puts (+3/+1) 3.08 eV, (+1/0) 2.46 eV and (0/−2) 1.19 eV below HSE06's conduction-band bottom. Not all of that study's levels are settled.", "At a charge of −2, it has 1 V at 1.67 Å and 1 Sr at 2.40 Å, and one V atom has moved 0.9 Å towards it. At a charge of 0, it has 1 O at 1.46 Å, and one O atom has moved 0.8 Å away from it. At a charge of +1, with one unpaired electron and 83% of the atoms' spin on two O, it has 1 O at 1.32 Å, and one O atom has moved 0.8 Å off its site. At a charge of +2, it has 2 O at 1.46 Å, and 3 O atoms have moved 0.6 to 0.8 Å off their sites. At a charge of +3, with one unpaired electron and 96% of the atoms' spin on three O, it has 2 O at 1.37 Å, and one O atom has moved 1.2 Å towards it.", "At a charge of +3, DD-RSH-CAM leaves a force of 2.9 eV/Å, net of any in the perfect cell, on an atom, so that state might gain up to some tenths of an eV by relaxing.", "At a charge of +4 and +3 at least one starting structure didn't settle, or rearranged the whole cell, and is left out. Not every starting structure settled in the search for a distortion that traps a hole at a charge of −2, so a lower state at a charge of −1 may have been missed.", "The remaining notes are on the crystal's structure and ground state.", "The crystal lies 33 meV per atom above another structure of this formula, a measured one (COD 1540209) in space group Pnma."], "on_the_method": {"known_error": "This sort of defect wasn't checked systematically, but donors' levels deeper than 0.1 eV were 0.4 eV from measured ones on average, and anion vacancies' 0.2 eV."}}, "run_times": {"this_property": ["Our DFT code, r²SCAN DFPT permittivity and Born charges with their ground state (9 atoms, 120 k-points, further k-points of its own for the field's response): 13 s on 16 vCPUs (Intel Xeon).", "Our DFT code, RPA@r²SCAN dielectric matrix at one q-point with its ground state (9 atoms, 9 k-points, 1,058 empty bands, 150 eV screening cutoff): 19 s on 16 vCPUs (Intel Xeon).", "Our DFT code, DD-RSH-CAM single point (9 atoms, 100 k-points): 54 s on 16 vCPUs (Intel Xeon).", "Our DFT code, DD-RSH-CAM's screened stand-in single point with band energies (9 atoms, 100 k-points, bands at 2 k-points): 74 s on 16 vCPUs (Intel Xeon).", "Our DFT code, r²SCAN single point (9 atoms, 100 k-points): 10 s on 4 vCPUs (Intel Xeon).", "Our DFT code, HSE06 single point with band energies (9 atoms, 100 k-points, bands at 2 k-points): 44 s on 16 vCPUs (AMD EPYC).", "Our DFT code, r²SCAN single point with band energies (9 atoms, 192 k-points, bands at 4 k-points): 12 s on 4 vCPUs (Intel Xeon).", "Our DFT code, r²SCAN DFPT Γ-point phonons, permittivity and Born charges with their ground state (9 atoms, 120 k-points, further k-points of its own for the field's response): 17 s on 16 vCPUs (AMD EPYC).", "pydefect, finite-size charge corrections, 43 runs: 2 to 6 s each on 4 vCPUs, summing to 1.9 min.", "Its runs, timed or not, include those on the perfect crystal, and the semilocal search for the defect's structures."]}}